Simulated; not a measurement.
{"formula": "Fe5Si2B", "space_group": "I4/mcm", "property": "magnetic ground state among collinear orders", "method": {"name": "r²SCAN", "program": "dft", "known_error": "On metals of V to Ni other than oxides and halides in our tests, it told rightly whether a magnet has a net moment or is an antiferromagnet in 82 of 96, made strong magnets' net moments 14% too large on average, and gave moments to 13 of 22 that have no magnetic order."}, "notes": ["The moments are spins alone, and a site's is that within a sphere whose radius is about 0.4 of its atom's shortest bond.", "A label such as Fe1 counts that element's sites, in the structure's order.", "r²SCAN puts the magnetic metals Cr, Fe and Co too low in energy beside many of their compounds, so one that has been made can seem unstable, most of all where that element is among its competing phases.", "r²SCAN can give a metal moments that are too large, or that the real one lacks, and can choose the wrong order."], "caution": "Some of these results are doubtful; see the notes after them.", "structure": {"cell": {"a": 8.72, "c": 4.414}, "sites": [["Fe", "4b", 0, 0.5, 0.25], ["Fe", "16k", 0.0692, 0.2092, 0], ["Si", "8h", 0.1692, 0.6692, 0], ["B", "4a", 0, 0, 0.25]], "relaxed_in": "r²SCAN", "starting_structure": "a calculated one from the Materials Project"}, "values": {"magnetic_order": "antiferromagnetic", "kind_of_order_is_decided_in_this_method": true, "net_moment_μB_per_formula_unit": 0.0, "site_moments_μB": {"Fe1": [2.34, -2.34], "Fe2": [2.24, -2.24, 2.13, -2.13], "Si": [0.11, -0.11, 0.03, -0.03]}, "list_of_orders": [{"order": "the ground state's order (spins opposed in none of the Fe1–Fe1 pairs at 2.21 Å, half of the Fe2–Fe2 pairs at 2.70 Å, none at 2.73 Å, half at 2.78 Å and none of the Fe1–Fe2 pairs at 2.85 Å)", "energy_meV_per_magnetic_atom": -1.7}, {"order": "parallel spins", "energy_meV_per_magnetic_atom": 0}, {"order": "spins opposed in none of the Fe1–Fe1 pairs at 2.21 Å, all of the Fe2–Fe2 pairs at 2.70 Å, none at 2.73 Å, all at 2.78 Å and none of the Fe1–Fe2 pairs at 2.85 Å", "energy_meV_per_magnetic_atom": 25}, {"order": "spins opposed in all of the Fe1–Fe1 pairs at 2.21 Å, none of the Fe2–Fe2 pairs at 2.70 Å, all at 2.73 Å, none at 2.78 Å and half of the Fe1–Fe2 pairs at 2.85 Å", "energy_meV_per_magnetic_atom": 167}]}, "ground_state": {"method": "r²SCAN", "program": "dft", "energy_above_hull_meV_per_atom": 46}, "notes_on_the_results": {"notes": ["By their coarse meshes of k-points, the list's energies can be several meV off.", "Spins are parallel out to 2.52 Å, and opposed in half of the Fe2–Fe2 pairs at 2.72 Å and in none at 2.73 Å.", "This is the lowest state found from 19 collinear starts. The list's distances and energies, per Fe, are from rougher runs with fewer k-points, on the structure relaxed from parallel spins. With the two compared states relaxed and with the full k-points, this state lies 4.8 meV per Fe below parallel spins. The list leaves out further states, from +61 up."]}}